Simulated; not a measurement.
{"formula": "Bi2Fe4O9", "space_group": "Pbam", "property": "surface energy and band edges", "of": {"face": "(0 0 1)", "terminations": ["Bi1.5O1.5 (out of Bi2O2), with 2 O at 1.46 Å beneath it as cut", "Bi0.5O0.5 (out of Bi2O2), with 2 O at 1.46 Å beneath it as cut"]}, "method": {"name": "r²SCAN+U (U = 2.5 eV on Fe) on a slab", "program": "dft"}, "notes": ["The cut shares one plane's atoms unevenly between the two sides, and a face that ends in a whole plane can have very different values.", "The slab's two sides differ, so its energy and stress are their means, and any pair of numbers is in the order of the terminations.", "With a U, the d or f electrons at a face may have several states, and no other was sought.", "The slab is bare and stoichiometric. A learned potential (PET-OMat) chose its cut.", "The values leave out spin–orbit coupling.", "The remaining notes are on the crystal's structure and ground state.", "A non-collinear magnetic order, of which none was calculated, may be lower.", "In our tests on oxides, the gap in r²SCAN with a U missed measured ones by 0.5 eV on average, and was about as often too wide as too narrow.", "r²SCAN+U can choose the wrong magnetic order, or give one to a crystal that really has none."], "caution": "Some of these results are doubtful; see the notes after them.", "values": {"mean_surface_energy_J_per_m2": null, "ionisation_energy_eV": null, "electron_affinity_eV": null}, "structure": {"cell": {"a": 8.036, "b": 8.462, "c": 6.036}, "sites": [["Bi", "4g", 0.1796, 0.3245, 0], ["Fe", "4e", 0, 0, 0.2592], ["Fe", "4h", 0.1474, 0.6638, 0.5], ["O", "2d", 0, 0.5, 0.5], ["O", "4g", 0.1503, 0.0692, 0], ["O", "4h", 0.134, 0.0931, 0.5], ["O", "8i", 0.1304, 0.7938, 0.2415]], "relaxed_in": "r²SCAN+U (U = 2.5 eV on Fe)", "starting_structure": "a measured one from the Crystallography Open Database", "slab": {"atoms": 180, "thickness_A": 18.1, "surface_cell": {"a": 8.46, "b": 16.07, "gamma": 90.0}}}, "ground_state": {"method": "r²SCAN+U", "program": "dft", "energy_above_hull_meV_per_atom": 0, "magnetic_order": "antiferromagnetic"}, "notes_on_the_results": {"notes": ["As cut, the slab has an electric field inside, from a polar cut or from charge that passes between its sides, and it wasn't relaxed. Another termination of this face needn't have one. Such a field tilts a slab's levels, and makes its energy depend on its thickness. So its figures are unreliable, and none is given as a value.", "The cut breaks 5.9 Bi–O (2.12 to 2.14 Å) and 5.9 Fe–O (2.06 to 2.07 Å) bonds per nm², besides 2.9 Bi–O (3.04 Å) contacts, for the two new faces together.", "The remaining notes are on the crystal's structure and ground state.", "In its magnetic order, a distortion shifts atoms by up to 0.01 Å, which is averaged out in the structure that is given."], "on_the_method": {"known_error": "None applies, since it gives no value."}}, "run_times": {"this_property": ["The learned potential PET-OMat, first guess at the structure, which DFT may not use (60 atoms): 15 s on 4 vCPUs (AMD EPYC).", "The learned potential PET-OMat, screening and relaxations of candidate slabs, 8 runs: from 9 s (at most 96 atoms) to 20 min (at most 200 atoms, 11 faces) on 16 vCPUs, summing to 37 min.", "r²SCAN+U relaxation in a fixed cell, 4 runs (4 k-points, spin-polarised, cell with vacuum): from 3.4 min (120 atoms, 6 steps) to 8.0 min (180 atoms, 6 steps) on 16 vCPUs (AMD EPYC), summing to 24 min.", "r²SCAN+U single point, 12 runs (spin-polarised): from 24 s (60 atoms, 12 k-points) to 6.6 min (180 atoms, 6 k-points, cell with vacuum) on 16 vCPUs, summing to 34 min.", "r²SCAN+U single point, 6 runs (spin-polarised): from 3.4 min (180 atoms, 4 k-points, cell with vacuum) to 1.7 h (180 atoms, 28 k-points, cell with vacuum) on 32 vCPUs, summing to 3.0 h.", "r²SCAN+U single point with band energies, 3 runs (spin-polarised): from 18 s (60 atoms, 8 k-points, bands at 1 k-point) to 16 min (180 atoms, 6 k-points, bands at 14 k-points, cell with vacuum) on 16 vCPUs (AMD EPYC), summing to 31 min.", "HSE06 single point with band energies (60 atoms, 6 k-points, bands at 1 k-point, spin-polarised): 1.9 min on 32 vCPUs (AMD EPYC).", "HSE06 single point, 2 runs (120 atoms, spin-polarised, cell with vacuum): 3.3 h (4 k-points) and 3.9 h (2 k-points) on 32 vCPUs.", "Together these used 360 vCPU-hours.", "These runs were for 5 cuts of its faces together."]}}